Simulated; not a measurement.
{"formula": "CsBaFe3F12", "space_group": "C2/c", "property": "magnetocrystalline anisotropy and orbital moments", "method": {"name": "r²SCAN with spin–orbit coupling, in the projected form, by second variation, without the spins' canting", "program": "dft", "known_error": "On insulators with first-row d³ or high-spin d⁵ ions in our tests, it missed the measured anisotropy by up to 0.35 meV per magnetic atom. On eight of those in the DFT code, second variation missed by up to 0.13 meV, which was half of that crystal's measured value, and gave the wrong sign for one with a tiny anisotropy. r²SCAN has no unique form for spins that can tilt. On 60 random magnets with small cells, in the DFT code but with older PAW data and coarser k-meshes, the spin–orbit part in its multicollinear form, which we trust less, differed from the projected form's by a median of 21%, and had the other sign for 6."}, "notes": ["These values belong to the calculated collinear order, which may well not be the real one, and another order would have others.", "The anisotropy is for 0 K, and includes the dipolar energy. We haven't tested the orbital moments against measurements.", "The remaining notes are on the crystal's structure and ground state.", "A non-collinear magnetic order, of which none was calculated, may be lower.", "In our tests on five chlorides and bromides, the gap in r²SCAN with a U was up to 1.5 eV too narrow. We have tested no fluoride, whose gap may be several eV too narrow.", "r²SCAN+U can choose the wrong magnetic order, or give one to a crystal that really has none."], "caution": "Some of these results are doubtful; see the notes after them.", "values": {"anisotropy_constant_MJ_per_m3": 0.015, "anisotropy_energy_meV_per_magnetic_atom": 0.0086, "easy_axis": "[0.57 0 1]", "hard_axis": "[1 0 −0.18]", "direction_is_clear_of_the_known_error": false, "orbital_moments_μB": {"spins along [0.57 0 1]": {"Fe1": 0.011, "Fe2": 0.011, "Fe3": 0.011}, "spins along b": {"Fe1": 0.012, "Fe2": 0.012, "Fe3": 0.012}}}, "structure": {"cell": {"a": 17.507, "b": 10.051, "c": 14.968, "beta": 124.74}, "sites": [["Cs", "8f", 0.1161, 0.1027, 0.4668], ["Ba", "8f", 0.1291, 0.3684, 0.0009], ["Fe", "8f", 0.0923, 0.1829, 0.7241], ["Fe", "8f", 0.098, 0.4452, 0.2356], ["Fe", "8f", 0.2234, 0.1312, 0.2728], ["F", "4e", 0, 0.3878, 0.25], ["F", "4e", 0, 0.8745, 0.25], ["F", "8f", 0.001, 0.1634, 0.9257], ["F", "8f", 0.02, 0.4091, 0.0845], ["F", "8f", 0.0457, 0.3702, 0.6993], ["F", "8f", 0.1249, 0.0031, 0.2327], ["F", "8f", 0.1442, 0.2646, 0.2747], ["F", "8f", 0.1749, 0.1577, 0.126], ["F", "8f", 0.1729, 0.5016, 0.3803], ["F", "8f", 0.1773, 0.2023, 0.8777], ["F", "8f", 0.1803, 0.2361, 0.6909], ["F", "8f", 0.1956, 0.4832, 0.2122], ["F", "8f", 0.2221, 0.3981, 0.578]], "relaxed_in": "r²SCAN+U (U = 2.5 eV on Fe)", "starting_structure": "a measured one from the Crystallography Open Database"}, "ground_state": {"method": "r²SCAN+U", "program": "dft", "energy_above_hull_meV_per_atom": 2, "magnetic_order": "antiferromagnetic"}, "notes_on_the_results": {"notes": ["In the calculated order, spins are opposed in all of the Fe2–Fe2 pairs at 3.69 Å and in all of the Fe2–Fe3 pairs at 3.70 Å. An element's sites are numbered as they come in the structure. The real crystal's pattern can be another.", "Spin–orbit coupling is added to the collinear state by second variation. In r²SCAN the spin moments within atomic spheres are Fe1 ±3.96, Fe2 ±3.94, Fe3 ±3.93, F3 ±0.14, F4 ±0.13, F5 ±0.14, F8 ±0.14, F9 ±0.14, F10 ±0.12, F13 ±0.13 μB. This calculation leaves out the U, so its moments and gap differ from the ground state's. Without spin–orbit coupling, and on a rough k-mesh, the gap is about 2.3 eV.", "The easiest direction comes out as [0.57 0 1]. Spins along b cost 0.0086 meV per magnetic atom more, and along [1 0 −0.18], the hardest, 0.0557. The barrier between the first two is K = 0.0152 MJ/m³. K is less than semilocal functionals usually miss by in an insulator, so which direction is easier isn't settled.", "In meV per magnetic atom, the energy along b less that along [0.57 0 1] is made of −0.0218 from spin–orbit coupling in second variation and +0.0304 from the dipolar fields between the atoms (without a sample's shape). Half the change in each element's spin–orbit energy is Cs +0.0027, Ba +0.0083, Fe +0.0145, F −0.0445. That splits what two elements cause together equally between them, and would add up to the first part if second order were exact.", "Orbital moments are means over a site's atoms, projected on orthogonalised (Löwdin) atomic orbitals, in second variation, and positive where parallel to the atom's spin.", "The dipolar part is summed over the spin density of the run without spin–orbit coupling. It leaves out each atom's field on itself, taking an atom to be all the points that lie nearest to it. With touching spheres as the atoms, it would be +0.0223 meV per magnetic atom, in place of +0.0304.", "In its projected form, r²SCAN sees the spin density only along the direction that is being tested, so a tilt of the spins away from that direction has no exchange field. Symmetry lets the spins cant when they lie along some of these directions. The projected form leaves out the energy of that canting, which can exceed the whole anisotropy, and reverse its sign. Second variation in the multicollinear form, which includes canting but can also give an ion a false anisotropy, above all one of spin ½, would make the whole energy along b less that along [0.57 0 1] +0.099 meV per magnetic atom, in place of +0.009.", "The finest k-mesh has 72 points, with a smearing of 0.05 eV. The directions are compared by their free energies at that smearing. The PAW data and the cutoff, of 627 eV, are the defaults of the DFT code."]}, "run_times": {"this_property": ["r²SCAN single point (136 atoms, 9 k-points, spin-polarised): 51 s on 60 vCPUs (Intel Xeon).", "NumPy and SciPy, dipolar sum over the spin density: 93 s on 60 vCPUs (Intel Xeon).", "r²SCAN single point with force-theorem magnetic anisotropy, continued from the converged state, 3 runs (136 atoms, 9 k-points, spin-polarised): from 3.0 min to 16 min (72-point k-mesh for the non-self-consistent bands) on 60 vCPUs (Intel Xeon), summing to 35 min.", "Together these used 37 vCPU-hours."]}}